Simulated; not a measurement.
{"formula": "MnPS3", "space_group": "C2/m", "property": "band gap and magnetic moments under pressure", "method": {"name": "r²SCAN+rVV10, from cells of slightly less and more volume with the shape and atoms relaxed, at 0 K", "program": "dft", "known_error": "In our tests of r²SCAN on nine mostly stiff crystals without moments, the gap's dE/d ln V was on average 1.0 eV from the measured one and its dE/dP 7 meV per GPa, though a soft crystal's error per GPa can be many times that, and those tests say nothing of a magnet's slopes."}, "notes": ["Its molecules, chains or layers are only weakly bound to one another, so the modulus, and any slope per GPa, is rough.", "The remaining notes are on the crystal's structure and ground state.", "Without a U, the gap in r²SCAN+rVV10 of a compound with moments on an open d shell can be several times too narrow.", "r²SCAN+rVV10 can choose the wrong magnetic order, or give one to a crystal that really has none."], "structure": {"cell": {"a": 6.03, "b": 10.45, "c": 6.781, "beta": 107.02}, "sites": [["Mn", "4g", 0, 0.1673, 0], ["P", "4i", 0.4438, 0, 0.8305], ["S", "4i", 0.2558, 0, 0.248], ["S", "8j", 0.2449, 0.3373, 0.2497]], "relaxed_in": "r²SCAN+rVV10", "starting_structure": "a calculated one from the Materials Project"}, "values": {"gap_slope_with_pressure_meV_per_GPa": -96.5, "gap_slope_with_log_volume_eV": 2.57, "least_direct_gap_slope_with_log_volume_eV": 2.19, "log_moment_slope_with_log_volume": 0.08, "hydrostatic_bulk_modulus_GPa": 26.6}, "ground_state": {"method": "r²SCAN+rVV10", "program": "dft", "energy_above_hull_meV_per_atom": 0, "band_gap_eV": 1.88, "magnetic_order": "antiferromagnetic"}, "notes_on_the_results": {"notes": ["With 2% less and more volume (steps of 0.02 in ln V), and the shape and atoms relaxed, in the same magnetic order, the pressure changes by +0.59 and −0.48 GPa, which is a bulk modulus of 26.6 GPa. Each 1% of volume changes a by 0.16%, b by 0.15% and c by 0.64%, and the angles too.", "The r²SCAN+rVV10 gap changes by −55 meV when squeezed and by +48 meV when stretched, so dE/d ln V is 2.57 eV and dE/dP is −96.5 meV per GPa.", "The least direct gap changes by −46 meV when squeezed and by +41 meV when stretched, so its dE/d ln V is 2.19 eV and its dE/dP is −82.0 meV per GPa.", "The integral of the spin density's size, which is 0.94 μB per atom, changes by −0.16% when squeezed and by +0.15% when stretched, so d ln m/d ln V is 0.08."]}, "run_times": {"this_property": ["r²SCAN+rVV10 relaxation in a fixed cell, 9 runs (10 atoms, 180 k-points, spin-polarised): from 12 s (1 step) to 44 s (6 steps) on 16 vCPUs (AMD EPYC), summing to 3.6 min.", "r²SCAN+rVV10 single point with band energies, 3 runs (10 atoms, 180 k-points, bands at 62 k-points, spin-polarised): 11 to 19 s each on 16 vCPUs (AMD EPYC), summing to 46 s.", "Together these used 70 vCPU-minutes."]}}